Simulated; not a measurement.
{"formula": "Ba4YCuW2O12", "space_group": "P4/mmm", "property": "phonon spectrum", "method": {"name": "harmonic phonons by finite displacements in r²SCAN", "program": "Our DFT code for the forces and phonopy 4.13 for the interpolation, with our own scripts for the force constants and sums", "known_error": "In our tests of r²SCAN, 11 of 136 crystals with a measured structure had an imaginary mode, and in 7 crystals whose lowest mode was at 20i to 73i cm⁻¹, VASP's lay within 9 cm⁻¹ of it."}, "notes": ["The force constants are from frozen waves at 6 distinct wavevectors, on a superlattice that is at least 11 Å across.", "The zone's boundary is listed only where a wave doubles the cell.", "The dispersion's lines are in the reciprocal axes of the conventional cell, and run from Γ up to the wave that doubles the primitive cell. A point with * is interpolated, which is least sure for the lowest branches, and can make a real mode imaginary. Without the LO–TO splitting, its longitudinal modes may be too low at ζ = 0, and any interpolated point is less sure.", "A negative frequency is an imaginary one.", "The values leave out spin–orbit coupling.", "The remaining notes are on the crystal's structure and ground state.", "r²SCAN binds monovalent Cu in oxides too weakly against divalent Cu and the metal, by about 0.1 eV for each Cu atom in our test against measurement. So it makes Cu₂O unstable against CuO and Cu, though the real one is stable.", "r²SCAN puts Cu's and Ag's filled d levels too high, so such a compound's gap is typically 0.8 to 1.5 eV too narrow, and can close."], "caution": "Some of these results are doubtful; see the notes after them.", "structure": {"cell": {"a": 5.876, "c": 8.365}, "sites": [["Ba", "4i", 0, 0.5, 0.2659], ["Y", "1a", 0, 0, 0], ["Cu", "1d", 0.5, 0.5, 0.5], ["W", "1b", 0, 0, 0.5], ["W", "1c", 0.5, 0.5, 0], ["O", "2g", 0, 0, 0.2661], ["O", "2h", 0.5, 0.5, 0.2272], ["O", "4j", 0.2666, 0.2666, 0], ["O", "4k", 0.2304, 0.2304, 0.5]], "relaxed_in": "r²SCAN", "starting_structure": "a calculated one from the Materials Project"}, "values": {"has_imaginary_modes": true, "most_imaginary_frequency_cm-1": -81, "most_imaginary_at": "Γ", "highest_frequency_cm-1": 841, "optical_frequencies_at_gamma_cm-1": [-81, -69, -48, -48, -23, -23, 71, 71, 77, 77, 79, 91, 91, 91, 104, 108, 108, 111, 120, 120, 125, 133, 161, 167, 167, 187, 187, 198, 198, 207, 226, 226, 241, 271, 278, 278, 332, 332, 377, 377, 403, 403, 407, 407, 448, 548, 561, 561, 566, 573, 573, 576, 579, 597, 690, 776, 841], "frequencies_at_zone_boundary_cm-1": {"M": [-80, 25, 25, 57, 59, 61, 61, 76, 80, 81, 81, 83, 83, 90, 93, 93, 97, 97, 110, 121, 125, 125, 145, 180, 181, 181, 181, 186, 186, 189, 192, 207, 207, 220, 251, 251, 313, 323, 323, 337, 355, 377, 377, 405, 408, 408, 439, 439, 561, 563, 563, 563, 570, 571, 571, 585, 654, 729, 790, 814], "Z": [-66, -32, -32, -22, 48, 48, 54, 54, 79, 79, 80, 80, 84, 85, 92, 100, 101, 101, 105, 105, 109, 124, 124, 136, 136, 138, 162, 168, 177, 177, 198, 198, 218, 233, 233, 237, 288, 288, 316, 316, 364, 394, 394, 395, 396, 396, 410, 442, 548, 549, 564, 564, 570, 570, 595, 597, 656, 690, 776, 836], "X": [-66, -24, 43, 44, 60, 65, 75, 78, 81, 86, 88, 89, 89, 98, 99, 103, 104, 108, 114, 123, 123, 126, 126, 139, 144, 154, 159, 159, 188, 206, 209, 220, 226, 232, 249, 256, 266, 294, 317, 333, 357, 365, 392, 393, 415, 420, 422, 433, 490, 557, 565, 569, 582, 594, 599, 599, 671, 740, 798, 809], "A": [-61, 29, 29, 56, 59, 74, 74, 75, 84, 84, 84, 92, 93, 94, 101, 101, 107, 107, 119, 122, 139, 139, 141, 141, 155, 182, 185, 190, 190, 192, 204, 210, 210, 256, 256, 268, 268, 337, 340, 340, 351, 351, 355, 405, 424, 424, 430, 430, 518, 565, 565, 568, 568, 577, 588, 612, 652, 759, 768, 813], "R": [-51, 20, 42, 42, 47, 62, 68, 71, 81, 87, 88, 93, 93, 95, 98, 99, 101, 108, 115, 116, 125, 127, 131, 132, 147, 148, 148, 164, 191, 200, 208, 223, 229, 232, 257, 261, 264, 274, 318, 325, 377, 384, 389, 390, 401, 406, 429, 439, 491, 498, 583, 583, 594, 596, 598, 609, 675, 766, 780, 807]}, "dispersion_cm-1": {"(ζ, 0, 0)": {"ζ = 0": [-81, -69, -48, -48, -23, -23, 0, 0, 0, 71, 71, 77, 77, 79, 91, 91, 91, 105, 108, 108, 111, 120, 120, 125, 133, 161, 167, 167, 187, 187, 198, 198, 207, 226, 226, 241, 271, 278, 278, 332, 332, 377, 377, 403, 403, 407, 407, 448, 548, 561, 561, 566, 573, 573, 576, 579, 597, 690, 776, 841], "ζ = 1/4*": [-73, -38, 32, 35, 41, 46, 47, 64, 71, 72, 73, 79, 80, 81, 93, 99, 100, 106, 107, 112, 117, 124, 128, 136, 143, 157, 166, 173, 177, 192, 205, 208, 225, 230, 247, 254, 269, 280, 306, 325, 348, 357, 382, 402, 403, 414, 414, 447, 512, 558, 566, 574, 575, 589, 590, 597, 620, 710, 777, 839], "ζ = 1/2": [-66, -24, 43, 44, 60, 65, 75, 78, 81, 86, 88, 89, 89, 98, 99, 103, 104, 108, 114, 123, 123, 126, 126, 139, 144, 154, 159, 159, 188, 206, 209, 220, 226, 232, 249, 256, 266, 294, 317, 333, 357, 365, 392, 393, 415, 420, 422, 433, 490, 557, 565, 569, 582, 594, 599, 599, 671, 740, 798, 809]}, "(ζ, ζ, 0)": {"ζ = 0": [-81, -69, -48, -48, -23, -23, 0, 0, 0, 71, 71, 77, 77, 79, 91, 91, 91, 105, 108, 108, 111, 120, 120, 125, 133, 161, 167, 167, 187, 187, 198, 198, 207, 226, 226, 241, 271, 278, 278, 332, 332, 377, 377, 403, 403, 407, 407, 448, 548, 561, 561, 566, 573, 573, 576, 579, 597, 690, 776, 841], "ζ = 1/4*": [-74, -15, 36, 42, 53, 58, 66, 75, 76, 78, 80, 89, 90, 92, 95, 100, 102, 102, 106, 122, 123, 132, 133, 140, 146, 146, 179, 179, 184, 187, 204, 214, 222, 237, 244, 251, 291, 297, 298, 345, 350, 358, 377, 396, 399, 424, 424, 445, 520, 565, 568, 569, 571, 577, 584, 599, 642, 721, 778, 833], "ζ = 1/2": [-80, 25, 25, 57, 59, 61, 61, 76, 80, 81, 81, 83, 83, 90, 93, 93, 97, 97, 110, 121, 125, 125, 145, 180, 181, 181, 181, 186, 186, 189, 192, 207, 207, 220, 251, 251, 313, 323, 323, 337, 355, 377, 377, 405, 408, 408, 439, 439, 561, 563, 563, 563, 570, 571, 571, 585, 654, 729, 790, 814]}, "(0, 0, ζ)": {"ζ = 0": [-81, -69, -48, -48, -23, -23, 0, 0, 0, 71, 71, 77, 77, 79, 91, 91, 91, 105, 108, 108, 111, 120, 120, 125, 133, 161, 167, 167, 187, 187, 198, 198, 207, 226, 226, 241, 271, 278, 278, 332, 332, 377, 377, 403, 403, 407, 407, 448, 548, 561, 561, 566, 573, 573, 576, 579, 597, 690, 776, 841], "ζ = 1/4*": [-68, -45, -40, -40, 29, 29, 47, 47, 52, 67, 67, 81, 81, 81, 89, 89, 103, 106, 106, 106, 110, 122, 122, 130, 144, 162, 162, 164, 176, 176, 198, 198, 225, 230, 230, 239, 282, 282, 307, 325, 325, 383, 383, 402, 404, 404, 406, 445, 548, 555, 562, 562, 572, 572, 583, 597, 614, 697, 776, 839], "ζ = 1/2": [-66, -32, -32, -22, 48, 48, 54, 54, 79, 79, 80, 80, 84, 85, 92, 100, 101, 101, 105, 105, 109, 124, 124, 136, 136, 138, 162, 168, 177, 177, 198, 198, 218, 233, 233, 237, 288, 288, 316, 316, 364, 394, 394, 395, 396, 396, 410, 442, 548, 549, 564, 564, 570, 570, 595, 597, 656, 690, 776, 836]}}, "density_of_states": {"bin_width_cm-1": 50, "percent_of_modes": [4, 20, 16, 8, 8, 5, 5, 6, 7, 0, 2, 10, 1, 1, 1, 2, 2], "percent_imaginary": 2.9}, "mean_frequency_cm-1": null, "zero_point_energy_meV_per_atom": null, "vibrational_entropy_J_per_K_mol_atoms": null, "isochoric_heat_capacity_J_per_K_mol_atoms": null}, "ground_state": {"method": "r²SCAN", "program": "our DFT code", "energy_above_hull_meV_per_atom": 39, "magnetic_order": "none"}, "notes_on_the_results": {"notes": ["With so small a gap the electrons are smeared by 0.15 eV, as a metal's are, which can put some of them across it.", "The band gap in r²SCAN is too small for Born charges, so the LO–TO splitting is left out near Γ, and the top of each band of modes may be too low. So may the highest frequency, and any gap between the bands may be too wide or not be real.", "There are imaginary modes at 6 of the 6 wavevectors that were calculated. The lowest calculated mode is 81i cm⁻¹ at Γ. It has 79% of its kinetic energy on Cu and 17% on O, and moves the atoms mostly along c. Cu moves furthest. So the crystal would distort at 0 K, unless zero-point motion prevents it. Heat can make such a structure stable, which harmonic phonons can't show.", "The sums over the modes don't count as values, since they need every mode to be real. With every imaginary mode, which is 2.9% of all, taken as a real one of the same size, the sums over the zone give a mean frequency of 274 cm⁻¹, a zero-point energy of 50.9 meV per atom, and at 298 K an entropy of 29.1 and a heat capacity of 20.7 J/(K·mol of atoms). The lowest gap in the spectrum runs from 448 to 490 cm⁻¹."]}, "run_times": {"this_property": ["Our DFT code, r²SCAN single point (20 atoms, 256 k-points): 41 s on 4 vCPUs (AMD EPYC).", "Our DFT code, r²SCAN single point, 56 runs: from 25 s (20 atoms, 256 k-points) to 2.7 min (40 atoms, 128 k-points) on 16 vCPUs, summing to 74 min.", "phonopy, phonon spectrum and thermal properties from given force constants (20 atoms): 2 s on 4 vCPUs (AMD EPYC).", "phonopy, phonon density of states from given force constants (20 atoms): 2 s on 4 vCPUs (AMD EPYC).", "phonopy, phonon dispersion from given force constants (20 atoms): 2 s on 4 vCPUs (AMD EPYC).", "Together these used 20 vCPU-hours."]}}